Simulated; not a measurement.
{"step": "CH3N* → CH2N* + H*", "face": "NbSi₂(10-12)", "about": "Part of a network of reactions for the thermal atomic layer deposition of NbSi2 on itself. The slab was cut from the crystal at rev-vdW-DF2's lattice (a = 4.810, c = 6.607 Å), and is 7.6 Å thick, with its lowest 52% of atoms held and Si outermost. In rev-vdW-DF2 it had the lowest surface energy, by only 1 to 3%, of 24 endings of 6 low-index faces that aren't polar, each in its smallest cell, at chemical potentials midway between those of the film's equilibria with its two neighbouring solids. In rev-vdW-DF2's tests of this slab with Cl, CO and an adatom, a finer k-mesh than the energies' moved an energy of adsorption by up to 0.006 eV (0.5%), a wider cell (where the site was the same) by 0.01 eV (1.0%), and more held layers by 0.03 eV (2.5%), where the percentages are of those energies' mean size.", "method": "Plane-wave PAW DFT in our DFT code. rev-vdW-DF2 made the structures and vibrations, from starts that learned potentials proposed, and r²SCAN+rVV10, optB88-vdW and RPBE are single points on those structures. optB88-vdW is close kin to rev-vdW-DF2, so their agreement shows little, and RPBE has no dispersion, so it binds large fragments too weakly. A star marks what is adsorbed. Each fragment is alone in its cell on a clean face, where a film that grows is crowded and rough. Energies are electronic, with no zero-point energy unless they say so. The slab is Nb27Si60, with its lowest 45 atoms held, in a cell of 1.53 nm² by 22.5 Å, with a dipole correction. Its k-mesh is 2×2 shifted for structures and 3×3 shifted for energies, which are extrapolated from a Gaussian smearing of 0.2 eV. Each energy had a search for lower electronic states. rev-vdW-DF2's also tested for a magnet, and the other methods have spin only where it found one. Wavenumbers are with the slab held still, so by the reduced mass the stretch of a bond to one of its atoms is too low, by up to about half where that atom is much the lighter. Reactants and products are each at their lowest found, and apart, from runs that aren't among those timed here. Atoms count as bonded within 1.22 times the sum of their covalent radii plus 0.1 Å, and hollows of different stacking aren't told apart.", "search": "The learned potential PET-MAD began 18 scans and 40 guesses with the bonds half made, and refined the lowest, which it also tried at 24 other places. Another learned potential climbed from 32 copies of the lowest tops. DFT tried 2 of the lowest paths, and a lower one may exist. Moves between sites and conformers are taken to be faster than the step. One calculator jumped between all these structures, which is the likely cause of any warning on its trajectory's energy.", "known_errors": ["Against 15 barriers of small molecules on Ru, Rh, Ir and NiAl, derived from measurements (three are those of functionals that match molecular beams, one of them RPBE), the mean absolute error was 0.41 eV (46% of the mean size) in rev-vdW-DF2, 0.50 (55%) in r²SCAN+rVV10, 0.35 (39%) in optB88-vdW and 0.16 (18%) in RPBE. On average rev-vdW-DF2 put the 7 from the gas 0.56 eV (77%) too low, the 5 splittings on the surface 0.29 eV (31%) too low and the 3 recombinations 0.28 eV (22%) too high. In rev-vdW-DF2, 29 differences between them of over 0.2 eV (0.87 on average) were 58% off, and 86% had the right sign. So rev-vdW-DF2 missed our pass mark (0.2 eV and 25%, with differences under 50% off and 85% right in sign). RPBE met it. Trends between faces are barely tested. No measured case had a halogen, a precursor or a large ligand, or was on Mo or a silicide.", "A random 162 steps were searched again on PET-MAD alone, about three times as hard and from another seed. In rev-vdW-DF2 its top was over 0.1 eV lower (about 14% of a typical barrier) in 24, and that much higher in 11. Only 10 of the lower ones were converged saddles that lead to the products, and those were at most 0.5 eV lower.", "As a test of the program alone, VASP made r²SCAN+rVV10 single points on the same structures for 1099 steps of smaller fragments without spin. Its barriers differed from our DFT code's by a mean 0.004 eV (0.6% of their mean size), and by at most 0.03."], "outcome": "The top is a saddle that was converged on DFT's forces, with a negative curvature along its mode. DFT relaxations from its two sides gave the structures before and after it. Those could stop at 0.05 eV/Å, so either may be a shelf and no true minimum.", "top_above_the_reactants_eV": {"rev-vdW-DF2": 0.91, "r²SCAN+rVV10": 0.98, "optB88-vdW": 0.96, "RPBE": 1.07, "range": "0.16 eV, 16% of their mean size (0.07 eV without RPBE)"}, "reaction_energy_eV": {"rev-vdW-DF2": 0.22, "r²SCAN+rVV10": 0.27, "optB88-vdW": 0.26, "RPBE": 0.41, "range": "0.19 eV, 66% of their mean size (0.05 eV without RPBE)", "signs": "agree"}, "rates": {"about": "By transition-state theory, at kT/h over the highest in free energy of the top and the two sides, with no tunnelling, diffusion or count of equivalent paths. Where two fragments meet, a constant is per site, and is to be multiplied by both coverages. The adsorbate's atoms vibrate harmonically on a rigid slab, with imaginary modes and those under 50 cm⁻¹ raised to that, which understates the entropy of what is loosely bound.", "°C": [200, 300, 400], "forward": {"rev-vdW-DF2_zero_point_change_to_the_top_eV": -0.18, "rev-vdW-DF2_prefactor_over_the_top_at_300_°C_per_s": "4.1e+12", "log10_rate_constant_per_s": {"rev-vdW-DF2": [4.7, 6.2, 7.2], "r²SCAN+rVV10": [4.0, 5.5, 6.6], "optB88-vdW": [4.2, 5.7, 6.8], "RPBE": [3.0, 4.7, 6.0], "range": [1.7, 1.5, 1.2], "range_without_RPBE": [0.7, 0.7, 0.6]}}, "backward": {"rev-vdW-DF2_zero_point_change_to_the_top_eV": -0.04, "rev-vdW-DF2_prefactor_over_the_top_at_300_°C_per_s": "9.0e+12", "log10_rate_constant_per_s": {"rev-vdW-DF2": [5.9, 7.2, 8.1], "r²SCAN+rVV10": [5.7, 7.0, 7.9], "optB88-vdW": [5.8, 7.1, 8.0], "RPBE": [6.2, 7.4, 8.3], "range": [0.5, 0.4, 0.4], "range_without_RPBE": [0.2, 0.2, 0.2]}}}, "in_rev-vdW-DF2": {"apart": {"CH3N*": "N to 1 Nb and 2 Si", "CH2N*": "C to 1 Nb; N to 2 Nb and 1 Si", "H*": "H to 1 Nb and 1 Si"}, "along_the_path": {"before": {"eV_against_the_top_on_the_structures_mesh": -0.93, "parting_C1–H2_Å": 1.1, "bonded": "N to 2 Nb and 1 Si"}, "top": {"eV_against_the_top_on_the_structures_mesh": 0.0, "parting_C1–H2_Å": 1.66, "bonded": "C to 1 Nb; H to 1 Nb and 1 Si; N to 2 Nb and 1 Si"}, "after": {"eV_against_the_top_on_the_structures_mesh": -0.16, "parting_C1–H2_Å": 2.3, "bonded": "C to 1 Nb; H to 1 Nb and 1 Si; N to 2 Nb and 1 Si"}}, "at_the_top": {"bonds_to_the_slab_Å": {"C1–Nb(s)": [2.45], "H2–Si(s)": [1.83], "H2–Nb(s)": [1.94], "N5–Si(s)": [1.8], "N5–Nb(s)": [2.2, 2.24]}, "own_bonds_Å": {"C1–H3": 1.1, "C1–H4": 1.1, "C1–N5": 1.38}, "bader_charge_e": -1.48, "bader_charges_e": {"C1": 0.29, "H2": -0.26, "H3": 0.05, "H4": 0.05, "N5": -1.61}, "work_function_eV": {"clean": 4.98, "with_it": 4.67}, "d_band_centre_of_the_bonded_atoms_when_clean_eV": 0.6, "largest_move_of_a_slab_atom_Å": 0.87, "wavenumbers_cm-1": "858i 182 303 338 368 513 563 821 1032 1121 1203 1415 1432 2947 3038", "structure_Å": "C1 0.00 0.00 1.07; H2 1.35 0.77 0.48; H3 -0.17 0.99 1.51; H4 0.30 -0.78 1.78; N5 -0.84 -0.36 0.03; Nb(s) 1.10 -0.33 -1.10; Si(s) 2.07 2.15 -0.49; Nb(s) -1.89 0.77 -1.53; Si(s) -2.07 -1.66 -0.14"}}, "doubts": ["Some of these results are doubtful; see the notes after them."], "notes_on_the_results": {"doubts": ["CH2N* moves an atom of the slab by 0.77 Å, so it doesn't simply lie on the face as that was cut.", "The top moves an atom of the slab by 0.87 Å, so it doesn't simply lie on the face as that was cut."]}, "run_times": ["a search for a fragment's poses with the learned potential PET-MAD (92 atoms): 144 s on 16 vCPUs (AMD EPYC).", "a search for a step's saddles with the learned potential PET-MAD (92 atoms): 727 s on 16 vCPUs (AMD EPYC).", "rev-vdW-DF2 search for a saddle and its ends in our DFT code, with the learned potential PET-MAD choosing the steps (92 atoms): 527 s on 16 vCPUs (AMD EPYC).", "rev-vdW-DF2 relaxation of a slab in our DFT code (87 atoms): 33 s on 16 vCPUs (AMD EPYC).", "rev-vdW-DF2 single point on a slab in our DFT code, with a search for lower electronic states, 3 runs (87 to 92 atoms): 16 to 743 s each on 16 vCPUs (AMD EPYC, Intel Xeon).", "r²SCAN+rVV10 single point on a slab in our DFT code, with a search for lower electronic states, 2 runs (87 to 92 atoms): 126 to 183 s each on 16 vCPUs (AMD EPYC, Intel Xeon).", "optB88-vdW single point on a slab in our DFT code, with a search for lower electronic states, 2 runs (87 to 92 atoms): 36 to 91 s each on 16 vCPUs (AMD EPYC).", "RPBE single point on a slab in our DFT code, with a search for lower electronic states, 2 runs (87 to 92 atoms): 31 to 63 s each on 16 vCPUs (AMD EPYC, Intel Xeon).", "searches for saddles and their ends with a learned potential, and not DFT (92 atoms): 19 s on one shared H100.", "rev-vdW-DF2 force constants of an adsorbate by finite differences in our DFT code (92 atoms): 482 s on 16 vCPUs (AMD EPYC)."]}